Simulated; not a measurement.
{"title": "SnH₂* → SnH* + H*, bridging neighbouring atoms of two dimers in one row (Ge and Ge) on Ge(001)-2×1", "sort": "decomposition of an adsorbed fragment", "process": "epitaxy on Ge from the vapour, or its doping, pretreatment or contamination", "equation": "SnH₂* → SnH* + H*", "surface": "Ge(001)-2×1: rows of dimers, eight to a cell. It is clean but for the reacting site. The site is neighbouring atoms of two dimers in one row (Ge and Ge), which the group bridges. In the equation, * marks a group on the surface.", "series": [{"series": "decomposition of an adsorbed fragment, as the reaction changes (crystal: Ge; face: (001)-2×1; cover of the other sites: none; bridging neighbouring atoms of two dimers in one row (Ge and Ge))", "what_changes": "the reaction", "here": "SnH₂* → SnH* + H*"}, {"series": "decomposition of an adsorbed fragment, as the crystal changes (reaction: SnH₂* → SnH* + H*; face: (001)-2×1; cover of the other sites: none; site: neighbouring atoms of two dimers in one row, bridged)", "what_changes": "the crystal", "here": "Ge, bridging neighbouring atoms of two dimers in one row (Ge and Ge)"}, {"series": "decomposition of an adsorbed fragment, as the site changes (reaction: SnH₂* → SnH* + H*; crystal: Ge; face: (001)-2×1; cover of the other sites: none)", "what_changes": "the site", "here": "bridging neighbouring atoms of two dimers in one row (Ge and Ge)"}], "method": {"slab": "The slab has 7 atomic layers, and was built at the bulk's r²SCAN+rVV10 lattice constants. Its lowest two layers are held, as is the underside's ending of H. The top's reconstruction and cover were chosen, and weren't tested against others. For this record DFT relaxed all but the 64 held atoms of the slab's 147 (SnGe₁₁₂H₃₄), in a periodic cell of 16.00 by 16.00 Å at 90° (2.56 nm²) that is 25 Å high.", "dft": "Plane-wave PAW DFT in our DFT code, with a cutoff of 510 eV (around which the plane waves fade out), the single k-point (0.25, 0.25), Gaussian smearing of 0.02 eV and a dipole correction. Structures were converged on r²SCAN+rVV10's own forces, to 0.03 eV/Å unless a doubt says otherwise, by our optimiser, in which a learned potential only chooses the next point. Each energy is then a single point with a search for lower electronic states, magnetic ones included. The values in HSE06-D3(BJ), rev-vdW-DF2 and RPBE are such single points on r²SCAN+rVV10's structures, and not those methods' own minima or saddles. RPBE has no dispersion term, so can put a state that dispersion binds, as it does a large adsorbed molecule, far too high.", "search": "Paths were searched with the potential PET-MAD (PET-MAD-S 1.6, learned from r²SCAN without spin), with D3(BJ) added. From 4 choices of reacting atoms it relaxed 112 poses with the bonds half made, tried to climb from 18 of them to saddles, and drove the bonds from 10 other starts, and found 15 paths, repeats included. The choices were of these sorts: the group's H moves to a surface Ge atom that is bonded to its site; the group's H moves to a surface Ge atom that is three or more bonds from its site. 3 of the lowest paths were then tried in DFT. The record gives one that runs downhill from the gas if there is one, and otherwise the lowest, preferring those without side reactions. Each saddle has a negative curvature in DFT, and was followed down on both sides. A lower path, or another reaction altogether, may exist.", "zero_point_terms": "They are harmonic, from the vibrations of 8 atoms at and around the reacting bonds, with all the others held. Each is for r²SCAN+rVV10's own states, and needn't suit a method whose value is between others.", "warnings": "The optimiser's points go through the program's interface for dynamics, which can warn of a trajectory's energy whenever the search jumps to an unrelated structure. A real change of electronic state at a given structure shows against its single point, and is then listed as a doubt."}, "known_errors": ["This sort of step missed our check against measurements. Against a barrier that we estimated from the measured lifetime of SiH₃ on Si(001) and an assumed prefactor, with zero-point terms added and the lowest of our mechanisms, r²SCAN+rVV10 was 0.34 eV too low (36% of its size). On the same structures the error was 0.34 eV (37%) in HSE06-D3(BJ), 0.53 eV (56%) in rev-vdW-DF2, 0.40 eV (43%) in RPBE.", "In 94 random steps of this kind, a second search with two to four times the tries found a path more than 0.1 eV lower, or one with no barrier, in 6, where barriers averaged 1.0 eV. Six slower ones hadn't ended, and neither search can find a mechanism that wasn't among its routes.", "On our structures, mostly of non-metals, VASP's single points repeated 133 of r²SCAN+rVV10's barriers to 0.008 eV on average (1% of their mean size), and 159 reaction energies to 0.012 eV (1%). A finer k-mesh moved such values by under 0.01 eV on average (under 1%), and by 0.17 eV at most.", "Energies are electronic ones, extrapolated to no smearing, with no zero-point, thermal or entropy terms and no spin–orbit coupling. They hold for this slab and coverage, and the slab's size wasn't varied for this case."], "doubts": ["Some of these results are doubtful; see the notes after them."], "reacting_bonds": {"site_and_mechanism": "the group's H moves to a surface Ge atom that is bonded to its site", "bonds_to_form": ["H147–Ge12"], "bonds_to_break": ["Sn145–H147"]}, "outcome": "One saddle was found on the path.", "values": [{"quantity": "barrier", "definition": "The energy of the saddle less that of the surface before the step. The path itself starts 0.14 eV above the latter, and no barrier between those two was calculated.", "eV": {"r²SCAN+rVV10": 0.6, "HSE06-D3(BJ)": 0.69, "rev-vdW-DF2": 0.56, "RPBE": 0.63}, "agreement": "The slab's 3 methods with dispersion span 0.13 eV, or 22% of r²SCAN+rVV10's value.", "zero_point_term_to_add_eV": {"r²SCAN+rVV10": -0.06}}, {"quantity": "reverse barrier", "definition": "The energy of the saddle less that of the path's end.", "eV": {"r²SCAN+rVV10": 1.44, "HSE06-D3(BJ)": 1.56, "rev-vdW-DF2": 1.37, "RPBE": 1.3}, "agreement": "The slab's 3 methods with dispersion span 0.19 eV, or 13% of r²SCAN+rVV10's value.", "zero_point_term_to_add_eV": {"r²SCAN+rVV10": -0.08}}, {"quantity": "reaction energy", "definition": "The energy of the path's end less that of the surface before the step. It's negative where the step releases energy. The product is the minimum in which this path ends, and may not be the lowest.", "eV": {"r²SCAN+rVV10": -0.85, "HSE06-D3(BJ)": -0.87, "rev-vdW-DF2": -0.81, "RPBE": -0.67}, "agreement": "The slab's 3 methods with dispersion agree on the sign, and span 0.06 eV, or 7% of r²SCAN+rVV10's value. RPBE, without dispersion, has the same sign as r²SCAN+rVV10.", "zero_point_term_to_add_eV": {"r²SCAN+rVV10": 0.02}}], "rate_constants": {"about": "log₁₀ of rates in s⁻¹ over one saddle at one site, by harmonic transition-state theory. Each takes its method's energies, and r²SCAN+rVV10's quantum vibrations of the atoms that the zero-point terms cover, with those under 50 cm⁻¹ raised to that. The spread is that of the methods with dispersion. It isn't the whole error, since tunnelling, other paths, anharmonic motion and the other atoms' entropy are left out. None is given where a barrier is too low for the theory, or from a molecule that the method binds by under 3kT. They haven't been checked against measurements, and aren't rates of growth or etching.", "tables": [{"of": "From the surface before the step over the saddle.", "rates": [{"celsius": 300, "log10_per_second": {"r²SCAN+rVV10": 7.7, "HSE06-D3(BJ)": 6.9, "rev-vdW-DF2": 8.0, "RPBE": 7.4}, "spread_in_decades": 1.1}, {"celsius": 400, "log10_per_second": {"r²SCAN+rVV10": 8.4, "HSE06-D3(BJ)": 7.7, "rev-vdW-DF2": 8.7, "RPBE": 8.2}, "spread_in_decades": 1.0}, {"celsius": 500, "log10_per_second": {"r²SCAN+rVV10": 9.0, "HSE06-D3(BJ)": 8.4, "rev-vdW-DF2": 9.2, "RPBE": 8.7}, "spread_in_decades": 0.8}]}, {"of": "Backwards from the path's end over the saddle.", "rates": [{"celsius": 300, "log10_per_second": {"r²SCAN+rVV10": 0.8, "HSE06-D3(BJ)": -0.2, "rev-vdW-DF2": 1.5, "RPBE": 2.1}, "spread_in_decades": 1.7}, {"celsius": 400, "log10_per_second": {"r²SCAN+rVV10": 2.6, "HSE06-D3(BJ)": 1.8, "rev-vdW-DF2": 3.2, "RPBE": 3.7}, "spread_in_decades": 1.4}, {"celsius": 500, "log10_per_second": {"r²SCAN+rVV10": 4.0, "HSE06-D3(BJ)": 3.3, "rev-vdW-DF2": 4.5, "RPBE": 4.9}, "spread_in_decades": 1.2}]}]}, "notes": ["A separate search over sites and conformers found no product of this equation alone that lies more than 0.05 eV below this path's."], "states": {"about": "All of these are r²SCAN+rVV10's, unless a key names another method. An atom's number is its place in the cell, and a bonded neighbour is any atom within about 1.3 times the sum of the covalent radii, which at a saddle can be a mere contact. Energies count from the surface before the step, with any arriving gas far away. An imaginary wavenumber is from DFT's curvature along a direction that the optimiser's model gave, so its size is a lower limit. Stiff vibrations are the harmonic ones above 1300 cm⁻¹, of the atoms around the reacting bonds alone. Bader's charges are left out where their basins were doubtful, and on a slab with covalent bonds between like atoms, where their signs can mislead. Löwdin's are on another scale, and are too positive by the electrons that their orbitals miss, as their mean shows. A slab's gap and edges are those of the whole thin slab at its k-points, surface states and underside included, so they aren't the material's own. Those points omit Γ, so they can overstate even the slab's gap, and serve only to compare states. The dipole is the whole cell's, and is positive where its positive end is on top.", "in_order": [{"state": "the surface before the step", "is": "a minimum", "energy_eV": 0.0, "lengths_Å": {"H147–Ge12": 5.04, "Sn145–H147": 1.73}, "stiff_vibrations_per_cm": [1822, 1847], "bonded_neighbours_Å": {"Ge12": "Ge28 2.43, Ge24 2.43, Ge11 2.50", "Sn145": "H147 1.73, H146 1.73, Ge15 2.70, Ge11 2.73", "H147": "Sn145 1.73"}, "loewdin_charges_e": {"Ge12": 0.2, "Sn145": 0.47, "H147": -0.09, "mean of all atoms": 0.03}, "gap_eV": {"r²SCAN+rVV10": 0.73, "HSE06-D3(BJ)": 1.07}, "band_edges_from_the_vacuum_eV": {"r²SCAN+rVV10": {"highest_filled": -5.09, "lowest_empty": -4.36}, "HSE06-D3(BJ)": {"highest_filled": -5.19, "lowest_empty": -4.11}}, "dipole_e_Å": -0.05}, {"state": "the path's start", "is": "a minimum", "energy_eV": 0.14, "lengths_Å": {"H147–Ge12": 4.48, "Sn145–H147": 1.71}, "other_bonds_since_the_reactants": "Ge16–Sn145 formed, and Ge11–Sn145 parted"}, {"state": "the saddle", "is": "a saddle", "energy_eV": 0.6, "lengths_Å": {"H147–Ge12": 2.04, "Sn145–H147": 1.87}, "angles_deg": {"Sn145–H147–Ge12": 134}, "imaginary_wavenumber_per_cm": 87, "stiff_vibrations_per_cm": [1762], "bonded_neighbours_Å": {"Ge12": "Ge28 2.46, Ge24 2.50, Ge11 2.57", "Sn145": "H146 1.74, H147 1.87, Ge16 2.67, Ge15 2.79", "H147": "Sn145 1.87"}, "loewdin_charges_e": {"Ge12": 0.17, "Sn145": 0.44, "H147": -0.1, "mean of all atoms": 0.03}, "gap_eV": {"r²SCAN+rVV10": 0.78, "HSE06-D3(BJ)": 1.12}, "dipole_e_Å": -0.02, "other_bonds_since_the_reactants": "Ge16–Sn145 formed, and Ge11–Sn145 parted"}, {"state": "the path's end", "is": "a minimum", "energy_eV": -0.85, "lengths_Å": {"H147–Ge12": 1.54, "Sn145–H147": 5.09}, "stiff_vibrations_per_cm": [1382, 2035], "bonded_neighbours_Å": {"Ge12": "H147 1.54, Ge28 2.45, Ge24 2.46, Ge11 2.51", "Sn145": "H146 2.11, Ge11 2.68, Ge27 2.78, Ge15 3.14", "H147": "Ge12 1.54"}, "loewdin_charges_e": {"Ge12": 0.09, "Sn145": 0.41, "H147": -0.02, "mean of all atoms": 0.03}, "gap_eV": {"r²SCAN+rVV10": 0.75, "HSE06-D3(BJ)": 1.1}, "dipole_e_Å": 0.04, "other_bonds_since_the_reactants": "Ge15–H146 and Ge27–Sn145 formed, and Sn145–H146 parted"}]}, "structures": {"about": "Positions in Å of the reacting groups and the atoms that hold them, with the vacuum along +z. The slab is periodic in its plane, so two bonded atoms may be printed a cell apart. The minima and saddles are r²SCAN+rVV10's.", "the path's start": "Ge11 8.57 8.00 15.75; Ge12 10.96 7.95 14.95; Ge15 8.66 12.00 15.19; Ge16 11.22 12.01 15.31; Ge24 11.91 5.86 14.13; Ge27 8.10 9.87 14.12; Ge28 11.91 10.01 14.08; Sn145 9.83 11.98 17.55; H146 9.94 13.35 18.56; H147 9.95 10.53 18.46", "the saddle": "Ge11 8.49 8.05 15.71; Ge12 11.00 8.13 15.16; Ge15 8.85 11.89 15.09; Ge16 11.40 12.00 15.30; Ge24 11.90 5.99 14.23; Ge27 8.08 9.83 14.01; Ge28 11.91 10.05 13.94; Sn145 10.13 10.85 17.34; H146 10.58 11.23 18.98; H147 11.01 9.28 16.85", "the path's end": "Ge11 8.86 8.05 15.43; Ge12 11.37 8.02 15.28; Ge15 8.93 11.96 15.19; Ge16 11.44 11.95 15.78; Ge24 11.89 5.91 14.14; Ge27 8.13 9.99 13.86; Ge28 11.93 10.12 14.13; Sn145 7.06 9.76 16.42; H146 8.25 11.49 16.65; H147 11.83 8.03 16.75"}, "notes_on_the_results": {"doubts": ["A further relaxation, which began with an unpaired electron on each lone dangling bond, lowered the surface before the step by 0.15 eV in r²SCAN+rVV10, and the values use that form. The way to it wasn't calculated, and any other state with two such bonds may be too high by about as much.", "As relaxed, the path's start differs from the surface as it was built and described: it has gained 1 Ge–Sn bond and has lost 1 Ge–Sn bond."]}, "run_times": ["relaxations with the learned potential PET-MAD and D3(BJ) (147 atoms): 42 s on 8 vCPUs (AMD EPYC).", "r²SCAN+rVV10 relaxation in our DFT code, with the learned potential PET-MAD choosing the steps, 7 runs (147 to 149 atoms): 155 to 656 s each on 16 vCPUs (AMD EPYC, Intel Xeon).", "r²SCAN+rVV10 single point in our DFT code, with a search for lower electronic states, 8 runs (147 atoms): 305 to 993 s each on 16 vCPUs (AMD EPYC, AMD EPYC 9755, Intel Xeon, Intel Xeon 6975P-C).", "search for the step's paths with the learned potential PET-MAD and D3(BJ) (147 atoms): 1,675 s on 16 vCPUs (AMD EPYC).", "r²SCAN+rVV10 search for saddles and their ends in our DFT code, with the learned potential PET-MAD choosing the steps (147 atoms): 6,160 s on 16 vCPUs (Intel Xeon).", "rev-vdW-DF2 single point in our DFT code, with a search for lower electronic states (147 atoms): 132 s on 16 vCPUs (AMD EPYC).", "RPBE single point in our DFT code, with a search for lower electronic states (147 atoms): 160 s on 16 vCPUs (AMD EPYC).", "HSE06-D3(BJ) single point in our DFT code, with a search for lower electronic states (147 atoms): 39 s on one H100.", "rev-vdW-DF2 single points on 2 structures in our DFT code, with a search for lower electronic states (147 atoms): 390 s on 16 vCPUs (AMD EPYC).", "RPBE single points on 2 structures in our DFT code, with a search for lower electronic states (147 atoms): 395 s on 16 vCPUs (Intel Xeon).", "HSE06-D3(BJ) single points on 2 structures in our DFT code, with a search for lower electronic states (147 atoms): 74 s on one H100.", "r²SCAN+rVV10 force constants by finite differences in our DFT code, 3 runs (147 atoms): 1,492 to 2,064 s each on 16 vCPUs (AMD EPYC, Intel Xeon).", "search for the lowest product with the learned potential PET-MAD and D3(BJ) (147 atoms): 468 s on 16 vCPUs (AMD EPYC)."]}